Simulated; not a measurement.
{"series": "Exchange of Me in GaMe2(OiPr) with a co-reactant, in the gas", "what_changes": "the co-reactant", "about": "These values are gathered from the members' own records, and the series may have further members that aren't given here. A pair of members is compared in the methods that have both. The methods disagree on it if two put it in opposite orders, each by more than any stated margin, and it's otherwise too close to tell if one is within that margin. Signs are counted likewise. A percentage is null where the mean size is within the margin. Agreement between methods doesn't show that they're right.", "quantities": [{"quantity": "the reaction's enthalpy at 298 K, in kJ/mol", "methods_and_checks": ["Single points, in Gaussian bases, on PBE0-D3(BJ) structures, with shared vibrational and spin–orbit terms. CCSD(T) is in a triple-zeta basis, with MP2's correction to quadruple zeta. A member may never have been made. The check that follows covers only the members that are marked as within it. On 30 measured exchange enthalpies (nearly all the mean, per ligand, of replacing all of a centre's halides, methyls or hydrides with HF or water), ωB97M-V is off by a mean of 5 kJ/mol (11%), and passes the marks that were set beforehand."], "members": [{"member": "HF, which leaves F on the centre and gives H–Me", "note": "It's within the check.", "ωB97M-V": -106.0, "PBE0-D3(BJ)": -101.7, "r²SCAN-D4": -113.8, "ωB97M(2)": -107.6, "CCSD(T)": -101.7}, {"member": "NH3, which leaves NH2 on the centre and gives H–Me", "ωB97M-V": -49.4, "PBE0-D3(BJ)": -47.4, "r²SCAN-D4": -51.9, "ωB97M(2)": -51.9, "CCSD(T)": -52.1}, {"member": "H2O, which leaves OH on the centre and gives H–Me", "ωB97M-V": -69.2, "PBE0-D3(BJ)": -66.6, "r²SCAN-D4": -75.8, "ωB97M(2)": -73.1, "CCSD(T)": -71.0}], "agreement": {"margin": 4.0, "all methods": {"on_each_member's_sign": {"agree": 3, "disagree": 0}, "on_each_pair's_order": {"agree": 3, "disagree": 0}}, "PBE0-D3(BJ) against ωB97M-V": {"on_each_member's_sign": {"agree": 3, "disagree": 0}, "on_each_pair's_order": {"agree": 3, "disagree": 0}, "mean_difference": 2.97, "mean_absolute_difference_as_percent_of_the_mean_size": 4.0, "mean_absolute_difference_in_changes_between_members_as_percent_of_their_mean_size": 4.1}, "r²SCAN-D4 against ωB97M-V": {"on_each_member's_sign": {"agree": 3, "disagree": 0}, "on_each_pair's_order": {"agree": 3, "disagree": 0}, "mean_difference": -5.63, "mean_absolute_difference_as_percent_of_the_mean_size": 7.5, "mean_absolute_difference_in_changes_between_members_as_percent_of_their_mean_size": 9.4}, "ωB97M(2) against ωB97M-V": {"on_each_member's_sign": {"agree": 3, "disagree": 0}, "on_each_pair's_order": {"agree": 3, "disagree": 0}, "mean_difference": -2.67, "mean_absolute_difference_as_percent_of_the_mean_size": 3.6, "mean_absolute_difference_in_changes_between_members_as_percent_of_their_mean_size": 4.1}, "CCSD(T) against ωB97M-V": {"on_each_member's_sign": {"agree": 3, "disagree": 0}, "on_each_pair's_order": {"agree": 3, "disagree": 0}, "mean_difference": -0.0667, "mean_absolute_difference_as_percent_of_the_mean_size": 3.9, "mean_absolute_difference_in_changes_between_members_as_percent_of_their_mean_size": 12.4}}}, {"quantity": "the saddle point's enthalpy over the separate reactants at 298 K, in kJ/mol", "methods_and_checks": ["Single points, in Gaussian bases, on PBE0-D3(BJ) structures, with shared vibrational and spin–orbit terms. CCSD(T) is in a triple-zeta basis, with MP2's correction to quadruple zeta. A member may never have been made. The check that follows covers only the members that are marked as within it. A check on 9 measured activation energies (of β-hydride elimination from alkyls of B, Al and Ga, and of the decay of SiH4, Si2H6 and GeH4) missed its marks, as only 5 gave a saddle in PBE0. With ωB97M-V added for such saddles, 9 of the same cases give one, and ωB97M-V is off by a mean of 10 kJ/mol (6.3%), and most on Si2H6, whose saddle lies under its products. Its changes between like molecules are 83% off, and too few are clear for a verdict. Any complex of the two reactants isn't calculated here. Where a Lewis acid meets a base such as NH3 or H2O, the barrier from their complex can be higher by 100 kJ/mol or more."], "members": [{"member": "HF, which leaves F on the centre and gives H–Me", "ωB97M-V": 31.3, "PBE0-D3(BJ)": 25.3, "r²SCAN-D4": 12.5, "ωB97M(2)": 35.9, "CCSD(T)": 40.7}, {"member": "NH3, which leaves NH2 on the centre and gives H–Me", "ωB97M-V": 89.7, "PBE0-D3(BJ)": 76.7, "r²SCAN-D4": 70.4, "ωB97M(2)": 92.2, "CCSD(T)": 91.0}, {"member": "H2O, which leaves OH on the centre and gives H–Me", "ωB97M-V": 63.6, "PBE0-D3(BJ)": 54.5, "r²SCAN-D4": 43.3, "ωB97M(2)": 66.0, "CCSD(T)": 67.1}], "agreement": {"margin": 4.0, "all methods": {"on_each_member's_sign": {"agree": 3, "disagree": 0}, "on_each_pair's_order": {"agree": 3, "disagree": 0}}, "PBE0-D3(BJ) against ωB97M-V": {"on_each_member's_sign": {"agree": 3, "disagree": 0}, "on_each_pair's_order": {"agree": 3, "disagree": 0}, "mean_difference": -9.37, "mean_absolute_difference_as_percent_of_the_mean_size": 15.2, "mean_absolute_difference_in_changes_between_members_as_percent_of_their_mean_size": 12.0}, "r²SCAN-D4 against ωB97M-V": {"on_each_member's_sign": {"agree": 3, "disagree": 0}, "on_each_pair's_order": {"agree": 3, "disagree": 0}, "mean_difference": -19.5, "mean_absolute_difference_as_percent_of_the_mean_size": 31.6, "mean_absolute_difference_in_changes_between_members_as_percent_of_their_mean_size": 2.6}, "ωB97M(2) against ωB97M-V": {"on_each_member's_sign": {"agree": 3, "disagree": 0}, "on_each_pair's_order": {"agree": 3, "disagree": 0}, "mean_difference": 3.17, "mean_absolute_difference_as_percent_of_the_mean_size": 5.1, "mean_absolute_difference_in_changes_between_members_as_percent_of_their_mean_size": 3.8}, "CCSD(T) against ωB97M-V": {"on_each_member's_sign": {"agree": 3, "disagree": 0}, "on_each_pair's_order": {"agree": 3, "disagree": 0}, "mean_difference": 4.73, "mean_absolute_difference_as_percent_of_the_mean_size": 7.7, "mean_absolute_difference_in_changes_between_members_as_percent_of_their_mean_size": 13.9}}}]}